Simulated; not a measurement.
{"material": "amorphous Si₈₁B₁₉ oxynitride with 68% N", "nominal_atomic_percent": {"B": 7.85, "N": 39.92, "O": 18.79, "Si": 33.45}, "how_its_cells_were_made": "The learned potential PET-MAD-S 1.6 cooled 6 melts of about 100 atoms (starting temperature 3700 to 4400 K) at 100 to 120 K/ps, with its pressure corrected to DFT's, to 45% of their starting temperature, and then to 300 K in a few ps. VASP, in r²SCAN+rVV10 without spin, then relaxed each glass's atoms and volume at 0 K. Springs kept the hot anions from pairing. So fast a quench leaves more disorder than a real glass has, and the composition may really crystallise or unmix.", "cell": "Number 4 of 6. One cell's values scatter about the glass's.", "atoms_in_the_cell": {"B": 7, "N": 39, "O": 18, "Si": 33}, "structure": {"method": "A learned potential's quench, last relaxed in r²SCAN+rVV10 by our DFT code.", "cubic_cell_side_angstrom": 10.262, "positions_angstrom": {"B": [[4.12, 2.76, 2.93], [4.61, 1.92, 5.04], [9.66, 1.33, 9.42], [4.63, 9.85, 4.22], [9.28, 6.99, 8.64], [9.13, 7.19, 3.01], [1.74, 5.85, 5.61]], "N": [[8.89, 0.86, 0.57], [8.18, 8.01, 3.79], [3.98, 4.21, 2.85], [2.51, 8.61, 1.82], [2.29, 3.69, 0.67], [4.77, 4.32, 10.08], [9.8, 0.12, 8.44], [4.87, 10.04, 2.77], [0.32, 7.59, 8.55], [7.48, 1.26, 2.91], [4.03, 8.56, 4.66], [4.79, 5.73, 5.37], [8.42, 2.28, 8.95], [6.03, 5.09, 7.79], [5.06, 0.54, 5.27], [5.72, 2.16, 8.34], [2.13, 6.14, 6.97], [9.09, 3.48, 4.1], [3.55, 1.78, 9.43], [0.64, 2.09, 9.94], [7.98, 5.96, 5.72], [7.45, 0.59, 6.86], [8.37, 6.14, 2.35], [5.06, 9.72, 7.99], [5.62, 7.3, 9.32], [7.83, 3.4, 1.34], [0.19, 7.56, 2.79], [3.53, 3.98, 7.63], [7.82, 3.57, 6.62], [1.91, 6.79, 4.54], [8.48, 7.98, 9.38], [4.42, 9.72, 0.09], [6.35, 8.29, 5.84], [4.92, 3.26, 5.47], [1.28, 4.42, 5.66], [7.19, 5.76, 0.08], [2.93, 7.69, 9.29], [10.23, 0.01, 2.91], [6.73, 4.12, 3.83]], "O": [[4.03, 6.3, 1.15], [3.71, 1.96, 3.95], [1.68, 6.22, 1.34], [1.1, 2.12, 4.14], [8.83, 5.79, 8.2], [2.6, 0.94, 1.51], [8.96, 8.59, 6.4], [5.06, 2.31, 2.06], [6.9, 8.22, 1.36], [6.33, 1.1, 0.44], [9.86, 4.78, 0.41], [9.93, 0.63, 5.7], [0.33, 9.16, 0.53], [5.71, 6.91, 3.4], [1.79, 9.76, 4.5], [2.15, 8.63, 6.74], [0.87, 4.73, 3.15], [0.94, 4.31, 8.53]], "Si": [[7.77, 3.05, 3.01], [9.05, 10.18, 6.88], [5.08, 4.49, 4.18], [7.08, 7.28, 2.68], [0.77, 3.82, 10.07], [4.82, 4.54, 6.64], [3.6, 9.89, 1.56], [1.93, 4.49, 7.31], [8.87, 0.57, 2.15], [7.67, 5.17, 7.26], [5.95, 0.95, 2.1], [7.94, 7.7, 5.47], [2.26, 1.97, 0.27], [4.91, 0.74, 9.19], [4.38, 3.14, 8.86], [7.73, 2.07, 0.21], [5.75, 5.56, 9.43], [7.09, 7.48, 10.17], [1.29, 6.27, 2.96], [2.77, 7.27, 0.73], [0.54, 3.64, 4.32], [7.32, 2.19, 7.62], [5.98, 9.92, 6.52], [9.89, 8.96, 9.35], [0.8, 8.96, 2.05], [0.62, 0.6, 4.4], [1.88, 7.5, 7.91], [4.49, 8.52, 9.12], [5.18, 7.35, 4.93], [2.42, 8.4, 5.14], [3.71, 4.65, 1.15], [8.37, 5.01, 1.01], [7.94, 4.33, 5.06]]}}, "density": {"method": "The volume that VASP's r²SCAN+rVV10 gave after the learned potential's quench.", "known_error": "It was 4% from the measured density (root mean square) in 45 oxide glasses and dense films.", "g_per_cm3": 2.82}, "thermal_conductivity": {"method": "Calculated by the harmonic theory of Allen and Feldman, in r²SCAN+rVV10 without spin, by our plane-wave PAW DFT code. That relaxed the cell's atoms again at its volume, to 0.003 eV/Å, and found its force constants by perturbation theory, at 500 eV and Γ. They were interpolated to 4×4×4 wavevectors, with the long-ranged forces of the Born charges. A mode's diffusivity sums its couplings to the others by the heat flux, and we gave that sum's delta function a Gaussian's standard deviation of 2 meV, which is four spacings of the lower half of the modes. The modes have Bose–Einstein statistics, and the structure is frozen at every temperature. Anharmonicity, the long free paths of sound waves, any electrons' heat and a film's interfaces are left out.", "known_error": "It usually reads low, and it failed its check on films. For about 55 bulk oxide glasses at room temperature, it gave a median 0.8 of the measured value, and 0.65 to 1.1 for eight in ten. About a quarter of those were measured as diffusivities, which we multiplied by our own heat capacities. For 19 oxide and nitride films the median was 0.8 too, but that range was 0.5 to 1.6, and it predicted the changes between one laboratory's films no better than assuming none. In–Zn and In–Ga–Zn oxides read 0.45 to 0.75, and no oxide of Hf or Zr could be checked. Other temperatures are nearly unchecked, and the cold values can be much lower still, as Si₃N₄'s was at 100 K.", "cautions": ["Some of these results are doubtful; see the notes after them."], "at_300_k_w_per_m_k": 1.26, "along_x_y_and_z_at_300_k_w_per_m_k": [1.17, 1.33, 1.29], "by_temperature_w_per_m_k": {"100 K": 0.464, "150 K": 0.745, "200 K": 0.965, "250 K": 1.13, "300 K": 1.26, "400 K": 1.44, "500 K": 1.55, "600 K": 1.62}, "notes_on_the_results": {"cautions": ["In this cell, halving or doubling the Gaussian changes the value at 100 K by 11%."]}}, "dielectric_response": {"method": "Perturbation theory in r²SCAN+rVV10 by our DFT code, on a shifted 2×2×2 mesh, with the ions' part from the harmonic modes at Γ. One soft mode can dominate that part in a cell.", "known_error": "These weren't themselves checked against measurements. In 356 oxide cells both constants were a median 2% above those of a method in VASP, whose static constant erred by about 25% against measured oxides. That one was 1.6 to 1.8 times too high for five of nine films with much La or Zr, and only 0.4 to 0.6 of the four highest measured constants, those of Nb₂O₅, SrTa₂O₆, LaLuO₃ and a bismuth borate.", "electronic_dielectric_constant": 3.48, "static_dielectric_constant": 6.91, "mean_born_charges_e": {"B": 2.12, "N": -2.28, "O": -1.91, "Si": 3.28}}, "run_times": ["r²SCAN+rVV10 relaxation, perturbation theory with a field and Allen–Feldman sums in our DFT code (97 atoms): 289 s on 16 vCPUs (AMD EPYC)."]}